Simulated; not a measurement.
{"formula": "ScRu", "space_group": "Pm-3m", "property": "relaxed structure and ground state", "method": {"name": "r²SCAN+rVV10", "program": "dft", "in_general": "The crystal is relaxed with density functional theory in a plane-wave PAW code, using r²SCAN+rVV10, with spin. That is r²SCAN, a meta-GGA functional, with the nonlocal rVV10 term for dispersion forces. DFT starts from a learned potential's guess (PET-MAD or PET-OMat) where that lies near the starting structure, and from the starting structure too where the guess goes far. A few collinear magnetic orders are tried wherever a moment survives, and the relaxation keeps the starting symmetry unless such an order lowers it. All this is at 0 K, for perfectly ordered crystals, without zero-point energy, spin–orbit coupling or a Hubbard U."}, "structure": {"cell": {"a": 3.183}, "sites": [["Sc", "1a", 0, 0, 0], ["Ru", "1b", 0.5, 0.5, 0.5]], "relaxed_in": "r²SCAN+rVV10", "starting_structure": "a measured one from the Crystallography Open Database", "before_relaxation": {"space_group": "Pm-3m", "cell": {"a": 3.203}, "sites": [["Sc", "1a", 0, 0, 0], ["Ru", "1b", 0.5, 0.5, 0.5]]}}, "values": {"volume_Å3_per_atom": 16.12, "density_g_per_cm3": 7.52, "formation_energy_eV_per_atom": -0.549, "cohesive_energy_eV_per_atom": 6.0, "band_gap_eV": 0.0, "magnetic_order": "none"}, "measured": ["Measured at an unlisted temperature: a = 3.203 Å (Transactions of the Metallurgical Society of AIME 224, 1082, 1962; COD 1523180). The relaxed volume is 1.9% smaller."], "notes_on_the_results": {"notes": ["Relaxed ScRu: space group Pm-3m, 2 atoms in the primitive cell, 16.12 Å³ per atom, 7.52 g/cm³", "Neighbours: Sc has 8 Ru at 2.76 Å and 6 Sc at 3.18 Å. Ru has 8 Sc at 2.76 Å and 6 Ru at 3.18 Å.", "Formation energy: −0.549 eV per atom, from hcp Sc (space group P6_3/mmc, ferromagnetic in r²SCAN+rVV10, unlike the real metal; the moments lower it by about 40 meV per atom) and hcp Ru (space group P6_3/mmc).", "Cohesive energy: 6.00 eV per atom, from free atoms. The elements' own are Sc 4.21, Ru 6.69. The calculated values leave out spin–orbit coupling.", "Magnetism: no moments. No lower state came from starting with parallel or opposed spins.", "Band gap (r²SCAN+rVV10): none, so it is a metal. The density of states at the Fermi level, averaged over about 0.1 eV, is 0.76 per eV per atom."]}, "run_times": {"this_calculation": ["r²SCAN+rVV10 single point, 9 runs: from 2 s (2 atoms, 13×13×13 k-mesh, light settings) to 19 s (4 atoms, 1,024 k-points, spin-polarised, light settings) on 4 vCPUs (Intel Xeon), summing to 74 s.", "r²SCAN+rVV10 relaxation, 2 runs (2 atoms): 12 s (2,916 k-points, 5 steps) and 15 s (6,912 k-points, 4 steps) on 4 vCPUs (Intel Xeon).", "r²SCAN+rVV10 single point with band energies (2 atoms, 1,372 k-points, bands at 231 k-points): 3 s on 4 vCPUs (Intel Xeon).", "Together these used 6.9 vCPU-minutes."]}}